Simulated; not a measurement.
{"formula": "ScIrB4", "space_group": "Pbam", "property": "electric field gradients and quadrupole couplings", "method": {"name": "r²SCAN", "program": "dft", "known_error": "These runs use's own PAW data, which differ from the ground state's."}, "notes": ["The gradients are for atoms at rest. Vzz is the tensor's principal value of largest size. A coupling is the size of eQVzz/h, for the isotope's tabulated quadrupole moment Q (Stone, IAEA, INDC(NDS)-0833, 2021). A site's number counts its element's sites in the structure's order.", "Spin–orbit coupling is left out, which can move the gradients at and beside Ir. In our tests it moved some heavy elements' by next to nothing, and Bi's in Bi₂Se₃ by over half."], "caution": "Some of these results are doubtful; see the notes after them.", "values": {"sites": {"Sc": {"Vzz_1e21_V_per_m2": -0.45, "asymmetry": 0.32, "isotope": "45Sc", "quadrupole_coupling_size_MHz": 2.41, "highest_NQR_line_MHz": 0.512}, "Ir": {"Vzz_1e21_V_per_m2": -3.68, "asymmetry": 0.57, "Vzz_axis": "along c", "isotope": "191Ir", "quadrupole_coupling_size_MHz": 72.6, "highest_NQR_line_MHz": 38.2}, "B1": {"Vzz_1e21_V_per_m2": -0.95, "asymmetry": 0.72, "isotope": "11B", "quadrupole_coupling_size_MHz": 0.934, "highest_NQR_line_MHz": 0.506}, "B2": {"Vzz_1e21_V_per_m2": 1.31, "asymmetry": 0.44, "isotope": "11B", "quadrupole_coupling_size_MHz": 1.28, "highest_NQR_line_MHz": 0.663}, "B3": {"Vzz_1e21_V_per_m2": -1.01, "asymmetry": 0.81, "isotope": "11B", "quadrupole_coupling_size_MHz": 0.995, "highest_NQR_line_MHz": 0.549}, "B4": {"Vzz_1e21_V_per_m2": -1.04, "asymmetry": 0.05, "isotope": "11B", "quadrupole_coupling_size_MHz": 1.02, "highest_NQR_line_MHz": 0.51}}}, "structure": {"cell": {"a": 5.853, "b": 11.358, "c": 3.451}, "sites": [["Sc", "4g", 0.1331, 0.1486, 0], ["Ir", "4g", 0.1463, 0.402, 0], ["B", "4h", 0.0232, 0.6945, 0.5], ["B", "4h", 0.1148, 0.5485, 0.5], ["B", "4h", 0.1335, 0.9711, 0.5], ["B", "4h", 0.2022, 0.8118, 0.5]], "relaxed_in": "r²SCAN", "starting_structure": "a calculated one from the Alexandria database"}, "ground_state": {"method": "r²SCAN", "program": "dft", "energy_above_hull_meV_per_atom": 15, "magnetic_order": "none"}, "notes_on_the_results": {"notes": ["By Löwdin's projections in the DFT code, Ir's d orbitals hold 7.71 electrons, and dxy + dx²−y² − (dxz + dyz)/2 − dz² is +0.21, with z along the axis of Vzz. These counts move charge from anions to cations, so they compare only between sites with like neighbours, and to about 0.03 electron. A positive imbalance makes Vzz more positive, but uneven p orbitals, which aren't counted, often outweigh it.", "The gradient at Ir is less sure than the known error says.", "At Sc, B1, B2, B3 and B4, a coarser mesh of k-points may change the gradient by up to a quarter, or by 0.04 × 10²¹ V/m² where it is small.", "Where the asymmetry is near 1, Vzz's sign and axis say little."]}, "run_times": {"this_property": ["r²SCAN single point with electric field gradients (24 atoms, 832 k-points): 2.3 min on 4 vCPUs (Intel Xeon).", "r²SCAN single point with electric field gradients on a coarser k-mesh as a check (24 atoms, 360 k-points): 27 s on 4 vCPUs (Intel Xeon).", "r²SCAN single point (24 atoms, 360 k-points): 17 s on 16 vCPUs (AMD EPYC).", "Together these used 15 vCPU-minutes."]}}